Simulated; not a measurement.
{"formula": "V2Os3Si2", "space_group": "R3m", "property": "relaxed structure and formation energy", "method": {"name": "r²SCAN", "program": "our DFT code", "known_error": "On alloys and other crystals with few anions or none in our tests, it missed measured formation enthalpies by 0.05 eV per atom and volumes by 1.5% on average. Its competing phases and elements may have used any of our builds. Put on one zero, their energies agreed within 0.13 meV per atom in nine of ten, but about one magnetic run in fifty ended in another state."}, "notes": ["A learned potential took the relaxation's first steps, and DFT finished it. No distortion of lower symmetry was looked for, except any that an order of spins or orbitals brings, so the crystal may be unstable against one.", "The values with spin–orbit coupling rest on a further run, with no atom moved. All the others leave it out. In our tests on six compounds, our DFT code and VASP differed by 0.01 eV per atom on average in the coupling's effect on the formation energy.", "The hull is built from a list of measured and predicted phases of these elements, in the same method. Most of those were relaxed by a learned potential and then loosely by DFT, which in a few left the potential's cell as it was.", "In our tests the cohesive energies of 22 transition metals missed by 0.4 eV per atom on average, and a compound carries its elements' errors in proportion.", "A label such as V1 counts that element's sites, in the structure's order.", "The formation energy is relative to bcc V, hcp Os and diamond Si.", "Our list of phases has no other structure of this formula, so none was compared."], "caution": "Some of these results are doubtful; see the notes after them.", "structure": {"cell": {"a": 4.128, "c": 20.169}, "sites": [["V", "3a", 0, 0, 0], ["V", "3a", 0, 0, 0.4879], ["Os", "3a", 0, 0, 0.1195], ["Os", "3a", 0, 0, 0.6181], ["Os", "3a", 0, 0, 0.8693], ["Si", "3a", 0, 0, 0.2524], ["Si", "3a", 0, 0, 0.7391]], "relaxed_in": "r²SCAN", "before_relaxation": {"source": "a calculated one from the Open Quantum Materials Database", "space_group": "R3m", "cell": {"a": 4.143, "c": 20.283}, "sites": [["V", "3a", 0, 0, 0], ["V", "3a", 0, 0, 0.4868], ["Os", "3a", 0, 0, 0.1191], ["Os", "3a", 0, 0, 0.6177], ["Os", "3a", 0, 0, 0.8692], ["Si", "3a", 0, 0, 0.2531], ["Si", "3a", 0, 0, 0.738]]}}, "values": {"formation_energy_eV_per_atom": -0.445, "energy_above_hull_meV_per_atom": 10, "cohesive_energy_eV_per_atom": 6.59, "band_gap_eV": 0.0, "states_at_fermi_level_per_eV_per_atom": 0.05, "unenhanced_sommerfeld_coefficient_mJ_per_K2_per_mol_of_atoms": 0.11, "density_g_per_cm3": 12.2, "volume_Å3_per_atom": 14.17, "magnetic_order": "none", "formation_energy_with_spin_orbit_eV_per_atom": -0.426, "band_gap_with_spin_orbit_eV": 0.0, "states_at_fermi_level_with_spin_orbit_per_eV_per_atom": 0.06, "dimensions_of_bonding": 3, "is_polar": true, "nearest_neighbours_Å": {"V–Os": 2.41, "Os–Si": 2.44}, "neighbours": {"V1": "5 Os (1 at 2.41, 3 at 2.58 and 1 at 2.64 Å) and 6 Si (3 at 2.79 and 3 at 2.89 Å)", "V2": "7 Os (3 at 2.49, 3 at 2.57 and 1 at 2.63 Å) and 3 Si at 2.90 Å", "Os1": "4 V (1 at 2.41 and 3 at 2.49 Å), 4 Si (3 at 2.57 and 1 at 2.68 Å) and 3 Os at 2.91 Å", "Os2": "4 Si (1 at 2.44 and 3 at 2.47 Å), 4 V (3 at 2.58 and 1 at 2.63 Å) and 3 Os at 2.90 Å", "Os3": "4 V (3 at 2.57 and 1 at 2.64 Å), 4 Si (3 at 2.59 and 1 at 2.63 Å) and 6 Os (3 at 2.90 and 3 at 2.91 Å)", "Si1": "7 Os (3 at 2.47, 3 at 2.59 and 1 at 2.68 Å) and 3 V at 2.89 Å", "Si2": "5 Os (1 at 2.44, 3 at 2.57 and 1 at 2.63 Å) and 6 V (3 at 2.79 and 3 at 2.90 Å)"}, "shortest_distances_of_other_pairs_Å": {"Si–Si": 3.9, "V–V": 3.92}, "lowest_mixture_of_other_formulas": [{"formula": "Os2VSi", "space_group": "Fm-3m", "share_of_atoms": 0.653, "formation_energy_eV_per_atom": -0.417, "structure_is_from": "the Materials Project"}, {"formula": "V2OsSi", "space_group": "Ama2", "share_of_atoms": 0.245, "formation_energy_eV_per_atom": -0.562, "structure_is_by_analogy": true}, {"formula": "Os2Si3", "space_group": "Pbcn", "share_of_atoms": 0.102, "formation_energy_eV_per_atom": -0.449, "structure_is_from": "the Materials Project"}], "energy_above_that_mixture_meV_per_atom": 10}, "notes_on_the_results": {"notes": ["The states at the Fermi level are averaged over about 0.1 eV. Its bands overlap so little that this average may be what gives it most of them, so they and the Sommerfeld coefficient are only rough.", "No lower state came from starting with parallel spins.", "Any gap is under 0.05 eV, as the valence and conduction bands touch or nearly do.", "With spin–orbit coupling it has no gap, as the valence and conduction bands overlap by at least 0.18 eV. Without it there is none, as they overlap by at least 0.02 eV. The two overlaps come from different k-points, so a change in them needn't all be the coupling's.", "Its bands, in r²SCAN, touch or overlap only slightly, and that functional can close a real gap."]}, "run_times": {"relaxation_and_ground_state": ["The learned potential PET-OMat, first guess at the structure, which DFT may not use (7 atoms): 10 s on 4 vCPUs (AMD EPYC).", "Our DFT code, r²SCAN single point, 5 runs (7 atoms): from 12 s (108 k-points, spin-polarised) to 28 s (392 k-points, spin-polarised, light settings) on 4 vCPUs (Intel Xeon), summing to 97 s.", "Our DFT code, r²SCAN relaxation (7 atoms, 400 k-points, 6 steps): 22 s on 4 vCPUs (Intel Xeon).", "Our DFT code, r²SCAN single point with band energies, 3 runs (7 atoms, 500 k-points): from 13 s (bands at 6 k-points) to 36 s (bands at 213 k-points) on 4 vCPUs (Intel Xeon), summing to 66 s.", "Our DFT code, r²SCAN single point with band energies (7 atoms, 500 k-points, bands at 739 k-points): 14 s on 16 vCPUs (Intel Xeon).", "Our DFT code, r²SCAN single point with density of states (7 atoms, 196 k-points, 1,568-point k-mesh for the density of states): 42 s on 4 vCPUs (Intel Xeon).", "Our DFT code, r²SCAN+SOC single point with density of states (7 atoms, 196 k-points, 1,568-point k-mesh for the density of states): 54 s on 16 vCPUs (Intel Xeon).", "Our DFT code, r²SCAN+SOC single point with band energies (7 atoms, 196 k-points, bands at 9 k-points): 29 s on 4 vCPUs (Intel Xeon).", "Together these used 36 vCPU-minutes."]}}